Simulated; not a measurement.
{"formula": "NbSn2", "space_group": "P6_222", "property": "optical response and colour of a metal", "method": {"name": "r²SCAN", "program": "dft", "known_error": "In our tests on 21 metals, its reflectance near 633 nm missed the measured one by 4 percentage points in the median, but by 19 to 28 in copper, TiN and AuAl₂, and in an earlier test by 38 in VN."}, "notes": ["The spectrum is that of independent particles, without local fields or spin–orbit coupling. The free electrons' damping isn't calculated, but taken as 0.1 eV. The transitions between bands are smeared by 0.1 eV, and their lifetimes, which would smooth peaks and dips, are left out.", "A reflectance is a flat surface's at normal incidence, and the colour is that of its mirror reflection in daylight. They and ε are means over polarisations. The film is free-standing and has that mean ε, and the sunlight is AM1.5G. The sphere is far smaller than the wavelength, and a value for a range is a mean over photon energy. The dip is the lowest clear local minimum from 390 to 750 nm, and its place is only rough.", "The lowest plasmon is taken as the first energy at which ε₁ rises through zero with an ε₂ under 2, or under 5 if that zero is sharp. The strongest peak of energy loss can lie far higher. Over 8 eV ε₁ often grazes zero, so the plasmon can be many eV wide, and another zero could have counted. Its energy hasn't been tested against measurement."], "structure": {"cell": {"a": 5.377, "c": 7.442}, "sites": [["Nb", "3c", 0.5, 0, 0], ["Sn", "6i", 0.1673, 0.3346, 0]], "relaxed_in": "r²SCAN", "starting_structure": "a calculated one from the Alexandria database"}, "values": {"unscreened_plasma_energy_of_free_electrons_eV": 2.74, "least_unscreened_plasma_energy_over_polarisations_eV": 2.55, "polarisation_of_plasmon_and_onset": "along c", "lowest_plasmon_eV": 16.35, "interband_onset_eV": null, "reflectance_percent": {"450 nm": 53, "550 nm": 54, "633 nm": 56, "650 nm": 56}, "permittivity_at_633_nm": {"ε1": 11, "ε2": 29}, "dip_in_reflectance": {"wavelength_nm": 400, "reflectance_percent": 48}, "interband_ε2": {"0.5 eV": 24, "0.75 eV": 20, "1 eV": 21, "1.25 eV": 20, "1.5 eV": 30, "2 eV": 28, "3 eV": 18, "5 eV": 21}, "colour_CIELAB": {"L*": 78, "a*": 2, "b*": 2, "C*": 2}, "sunlight_absorbed_by_an_opaque_piece_percent": 47, "daylight_through_a_10_nm_film_percent": 17, "width_of_hyperbolic_range_eV": 0.0, "absorption_of_a_small_sphere_in_water_um2_per_um3": {"400 to 700 nm": 9.4, "700 to 1350 nm": 2.8}, "mean_interband_ε2_from_800_to_2500_nm": 22}, "ground_state": {"method": "r²SCAN", "program": "dft", "energy_above_hull_meV_per_atom": 34, "magnetic_order": "none"}, "notes_on_the_results": {"notes": ["The free electrons' plasma energy is 2.74 eV (2.6 across c and 3.1 along c). The plasmon is given for light polarised along c, where the crystal conducts best. That polarisation's ε₁ first rises through zero at 0.61 eV, but with an ε₂ of 16 that is too damped to count as a plasmon. The lowest zero that is sharp, or has little loss, is the plasmon at 16.35 eV.", "Up to 8 eV, the mean ε₂ of the transitions between bands has local peaks of 32 at 1.8 eV and 25 at 3.5 eV. For light polarised along c, the ε₂ of the transitions between bands is already over 1 at 0.3 eV, the lowest energy that is looked at, so no onset is given. A clear window, in which it stays under 1 just above the plasmon, is looked for only where the plasmon lies under 5 eV.", "At 633 nm, depending on the polarisation, it reflects 57% across c and 53% along c, a contrast of 4 points.", "The absorption of a small sphere of it in water has no strong, clear peak between 0.5 and 5 eV, but rises to 25 μm² per μm³ by 5 eV. The sphere's plasmon needs ε₁ near −3.5 and a small ε₂.", "From 3.57 eV to 4.83 eV, ε₁ is negative for one polarisation and positive for another, and that is the widest of several such stretches. But to count as hyperbolic it has to be larger in size than ε₂ in both, and no such range is 0.05 eV wide. Within that stretch it comes nearest at 4.56 eV, where ε is 5.5 + 19i across c and −8.9 + 19i along c.", "The remaining notes are on the crystal's structure and ground state.", "The crystal lies 34 meV per atom above another structure of this formula, a measured one (COD 1528219) in space group Fddd."]}, "run_times": {"this_property": ["r²SCAN single point with independent-particle optics (9 atoms, 384 k-points, 132 bands, k·p interpolation between the k-points): 54 s on 4 vCPUs (AMD EPYC)."]}}